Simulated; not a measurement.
{"formula": "TmCo4B", "space_group": "P6/mmm", "property": "Bader charges", "method": {"name": "r²SCAN, with Bader's analysis of the density", "program": "our DFT code", "known_error": "In our tests on ten compounds of lanthanides with 4f in the core, our DFT code's charge on the lanthanide was 0.03 to 0.08 e higher than VASP's, and no other element's differed by more."}, "notes": ["Sites are numbered by element in the order of the structure's list, and are given only where an element's atoms differ by 0.05 e or more.", "A Bader charge is not an oxidation state: in a salt it's usually smaller, and in an alloy it also counts how the atoms share the space.", "Our own script averages the atoms' charges, and gives any maximum of the density on a bond between two like atoms of a non-metal or metalloid to those atoms.", "Electrons between the atoms, as in an electride, count as an atom's unless the density has a maximum there.", "The remaining notes are on the crystal's structure and ground state.", "Tm is calculated as trivalent, with its 4f electrons held in the core, so their moment and levels are left out. Its PAW file is pslibrary's, regenerated with an added f projector that was set by agreement with VASP.", "r²SCAN puts the magnetic metals Cr, Fe and Co too low in energy beside many of their compounds, so one that has been made can seem unstable, most of all where that element is among its competing phases.", "r²SCAN can give a metal moments that are too large, or that the real one lacks, and can choose the wrong order."], "caution": "The crystal's structure or ground state is in some doubt; see the notes after the results.", "values": {"mean_charges_e": {"Tm": 1.6, "Co": -0.28, "B": -0.5}, "charges_of_unlike_sites_e": {"Co1": -0.24, "Co2": -0.29}, "mean_basin_volumes_Å3": {"Tm": 14.0, "Co": 12.5, "B": 8.2}}, "structure": {"cell": {"a": 4.97, "c": 6.744}, "sites": [["Tm", "1a", 0, 0, 0], ["Tm", "1b", 0, 0, 0.5], ["Co", "2c", "1/3", "2/3", 0], ["Co", "6i", 0.5, 0, 0.2856], ["B", "2d", "1/3", "2/3", 0.5]], "relaxed_in": "r²SCAN", "starting_structure": "a calculated one from the Materials Project"}, "ground_state": {"method": "r²SCAN", "program": "our DFT code", "energy_above_hull_meV_per_atom": 46, "magnetic_order_without_4f_moments": "ferromagnetic", "kind_of_order_is_decided_in_this_method": false}, "notes_on_the_results": {"notes": ["The remaining notes are on the crystal's structure and ground state.", "The magnetic order is undecided, since no other order was obtained on this structure.", "A distortion to a lower symmetry strains the crystal by up to 1.3% and shifts atoms by up to 0.04 Å, which is averaged out in the structure that is given."]}, "run_times": {"this_property": ["Our DFT code, r²SCAN single point with Bader charges (12 atoms, 800 k-points, spin-polarised): 71 s on 16 vCPUs (AMD EPYC)."]}}